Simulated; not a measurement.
{"material": "amorphous SiO₂/largely crystalline HfO₂ with an oxide layer of 50% Dy and 50% V", "family": "dipole layers between amorphous silica and largely crystalline hafnia", "design": {"dopant": "Dy", "codopant": "V", "share": 50}, "added_cations_1e14_per_cm2": {"Dy": 3.63, "V": 3.63}, "method": "Learned potentials made this structure. NEP89 quenched the two films, and PET-MAD relaxed them, and then, with every mass set to 25 u, melted the middle of the stack at 5000 K, held it at 3200 K for 4.5 ps, cooled it to 1400 K in 9 ps and then to 100 K, and relaxed it. r²SCAN in our DFT code at 500 eV (PAW, Γ point, dipole correction) then relaxed it for up to 12 steps, towards 0.12 eV/Å. Atoms tagged 0 stayed where the potentials put them, and those tagged 2 moved as one body. The undoped stacks' and crystalline oxides' values were calculated beforehand in our DFT code, with the same PAW files. A threshold shift is the vacuum step of a blank, which is the same stack with a layer of HfO₂, less this stack's. The learned potential is poor for open 4f shells, so it melted Y in place of Dy, and only the DFT relaxation tells the two apart. There Dy is trivalent, with its 4f electrons held in the core, so their levels are left out of the gap.", "check_against_measurements": "This method missed its check: for six elements, differences between mean shifts were 0.32 V off, where 0.25 was allowed and predicting no change gives 0.44. That supports a large change's direction, and not its size. The other quantities are unchecked. Measured with Dy alone, in other stacks: about −0.25 V from a 1 nm cap, of which an unknown share reached the interface (Van Elshocht et al., Journal of Vacuum Science and Technology B 27, 209, 2009). No measured shift was compared for V.", "limits": "There is no silicon channel, gate metal or fixed charge, and the layer was put at the interface by hand. The potentials have no explicit long-range electrostatics. PET-MAD's energies favour large dipoles more than r²SCAN's do, so it probably exaggerates differences between layers. The slab's free faces can set its gap. The melt's height is fixed by an assumed volume for each oxide, which the added thickness mostly repeats.", "note": "This is one small glass. Its step scatters from glass to glass by 0.6 to 1.2 V, depending on the layer, so only the mean of many is a prediction. A state's shares are as our DFT code divides it among the atoms, and another division would give other shares.", "caution": "Some of these results are doubtful; see the notes after them.", "zero_of_the_shifts": "The blank only adds HfO₂ to HfO₂, which should shift nothing, yet its vacuum step lies 0.26 ± 0.05 V from that of the stack with no layer, for an unknown cause. So the zero of these shifts is unsure by about that much, and those from the blank were mostly more negative than the measured ones.", "threshold_shift_of_all_cells_V": {"mean": -0.297, "standard_error": 0.083, "cells": 126, "mean_from_the_stack_with_no_layer": -0.037}, "r2SCAN": {"vacuum_step_hafnia_less_silica_eV": -1.658, "slab_gap_eV": 2.691, "highest_filled_state_shares": {"Si": 0.02, "O": 0.95, "Hf": 0.02, "Dy": 0.0, "V": 0.0}, "lowest_empty_state_shares": {"Si": 0.01, "O": 0.28, "Hf": 0.02, "Dy": 0.02, "V": 0.68}, "threshold_shift_V": 0.285, "largest_force_left_eV_per_angstrom": 0.198, "dopants": {"Dy": {"effective_coordination_number": 5.15, "oxygen_bond_angstrom": 2.236, "share_of_its_oxygens_on_Si": 0.4, "share_of_its_oxygens_on_Hf": 0.2}, "V": {"effective_coordination_number": 3.86, "oxygen_bond_angstrom": 1.71, "share_of_its_oxygens_on_Si": 0.12, "share_of_its_oxygens_on_Hf": 0.38}}, "Si_O_Si_bridges": 45, "oxygens_on_one_Si": 7, "O_O_bonds": 0}, "structure_from_the_learned_potentials": {"cell_angstrom": [10.5, 10.5, 30.0], "elements": "Si Si Si O Si O Si O O O O Si Si Si Si O O Si O Si Si O O Si O Si O O Si O O Si O Si O Si Si O Si Si Si O O O O O O O O Si O O O O Si O O O O O O O O O O O O O O O O O O Hf Hf O O O O O O O O O Hf O O O O O O O O Hf O O O Hf O Hf O O Hf O Hf Hf Hf O O O Hf O O Hf Hf O O Hf O O Hf Hf O O O Hf Hf O O Hf Hf O Hf O O O O Hf Hf O O Hf O O O O O O Dy V O O O O O Dy O O V V O Dy O V O O Dy O", "tags": "101111000111011101011101101001101000010001110000010101001001000001010111211112112111222122212111221211221122222222112222112121111211212112121221111111111111111111111111", "positions_angstrom": [[2.771, 6.616, 11.746], [4.583, 10.281, 6.383], [5.542, 5.97, 11.327], [0.958, 0.67, 11.422], [10.049, 10.442, 11.028], [8.271, 3.966, 10.345], [7.96, 3.932, 8.769], [3.571, 0.845, 5.625], [2.392, 4.998, 7.887], [8.808, 6.095, 16.284], [5.775, 6.789, 9.944], [8.417, 6.602, 12.191], [2.43, 1.911, 6.142], [2.548, 1.052, 11.632], [4.3, 3.166, 10.591], [3.004, 0.689, 10.098], [4.439, 0.126, 7.986], [1.651, 3.765, 11.744], [9.932, 1.533, 7.642], [9.077, 3.888, 11.73], [7.056, 3.165, 13.944], [4.322, 6.56, 12.227], [4.771, 2.489, 9.164], [2.261, 9.219, 13.488], [5.206, 4.423, 10.939], [3.667, 1.329, 8.788], [2.964, 6.552, 10.119], [2.744, 3.464, 5.714], [8.448, 7.494, 6.94], [8.648, 7.589, 13.383], [2.071, 2.478, 12.75], [3.612, 7.319, 6.67], [1.943, 5.279, 12.272], [7.721, 10.218, 6.202], [0.664, 5.128, 6.022], [2.115, 6.365, 8.719], [6.062, 6.389, 8.409], [8.155, 3.007, 12.744], [2.249, 4.91, 6.263], [8.604, 1.15, 8.495], [9.87, 1.815, 6.038], [2.682, 3.561, 10.485], [10.484, 9.037, 10.278], [8.817, 7.084, 10.684], [9.361, 3.34, 5.7], [0.924, 1.578, 5.573], [7.606, 2.42, 8.31], [9.434, 7.773, 8.218], [8.337, 8.736, 5.9], [9.987, 7.61, 9.7], [4.711, 6.505, 7.549], [4.229, 2.016, 11.766], [7.852, 10.403, 7.814], [9.213, 10.282, 12.368], [9.651, 4.77, 6.444], [9.295, 4.494, 8.017], [0.642, 6.484, 9.437], [6.132, 10.405, 5.856], [3.072, 6.178, 5.614], [9.325, 5.289, 12.461], [4.128, 8.732, 6.084], [7.008, 7.414, 7.634], [8.808, 6.131, 6.11], [6.715, 4.896, 8.398], [2.352, 7.602, 7.68], [0.948, 9.899, 14.149], [8.712, 0.802, 5.458], [2.105, 7.957, 12.44], [2.51, 1.845, 7.769], [9.129, 0.828, 9.982], [6.88, 6.078, 12.184], [0.106, 3.4, 11.443], [8.723, 1.686, 24.468], [3.066, 3.518, 20.274], [8.788, 10.192, 20.396], [4.521, 3.466, 18.871], [2.168, 5.248, 20.369], [8.692, 3.437, 22.514], [6.206, 4.936, 17.327], [9.959, 7.303, 18.697], [1.038, 8.672, 24.542], [2.083, 8.853, 20.222], [7.434, 8.39, 20.307], [4.639, 8.754, 20.786], [4.847, 5.174, 22.998], [8.726, 8.679, 24.478], [8.69, 10.426, 22.522], [5.113, 6.817, 19.07], [5.967, 3.428, 22.702], [3.477, 1.679, 24.48], [8.695, 6.936, 22.512], [2.016, 1.589, 20.111], [0.722, 6.931, 22.712], [6.074, 4.945, 19.479], [7.848, 3.56, 15.292], [9.973, 5.188, 20.903], [3.478, 8.67, 24.468], [7.436, 6.928, 24.094], [9.576, 1.722, 20.71], [10.103, 5.183, 22.999], [7.017, 0.184, 19.472], [4.488, 10.48, 18.8], [7.431, 3.432, 24.094], [3.443, 6.908, 22.52], [8.723, 6.792, 20.448], [3.294, 0.006, 20.462], [10.103, 8.678, 23.011], [3.437, 10.431, 22.523], [3.438, 3.419, 22.514], [3.476, 5.166, 24.474], [10.103, 1.68, 23.006], [1.036, 1.68, 24.536], [1.033, 5.18, 24.532], [7.434, 10.43, 24.102], [5.682, 1.687, 18.93], [7.093, 9.741, 15.423], [0.715, 3.43, 22.716], [2.187, 10.426, 24.111], [6.287, 8.676, 24.526], [0.716, 10.427, 22.728], [8.728, 3.689, 20.392], [3.302, 6.865, 20.298], [6.282, 5.179, 24.523], [2.719, 5.226, 16.318], [8.723, 5.187, 24.465], [0.387, 1.802, 18.709], [8.173, 4.38, 17.056], [9.373, 3.178, 18.417], [4.605, 1.644, 20.837], [2.186, 6.922, 24.105], [1.082, 8.585, 18.518], [1.815, 3.386, 18.319], [4.846, 1.68, 23.004], [9.869, 8.575, 20.959], [6.284, 1.685, 24.527], [6.946, 3.05, 19.675], [8.142, 5.461, 18.866], [4.854, 8.674, 23.001], [5.905, 8.869, 19.072], [5.962, 10.429, 22.717], [0.681, 1.314, 16.899], [2.187, 3.426, 24.103], [5.968, 6.924, 22.703], [4.576, 5.122, 20.885], [2.594, 2.675, 15.458], [6.619, 1.535, 17.103], [2.217, 9.606, 17.176], [4.824, 8.54, 17.0], [4.241, 2.155, 14.018], [7.294, 0.837, 15.638], [6.495, 1.578, 14.211], [0.31, 3.86, 15.924], [4.175, 0.491, 15.689], [9.89, 8.607, 16.471], [8.965, 0.975, 15.281], [9.216, 9.34, 14.258], [10.286, 10.288, 18.992], [3.193, 8.641, 14.736], [1.856, 3.804, 16.573], [8.912, 7.503, 17.254], [7.411, 8.144, 17.696], [0.557, 1.691, 14.885], [3.091, 10.494, 12.804], [3.629, 9.524, 16.208], [2.558, 7.147, 18.391], [5.608, 3.828, 13.789], [4.402, 6.341, 17.025], [7.321, 5.269, 21.042]]}, "structure_after_r2SCAN": {"cell_angstrom": [10.5, 10.5, 30.0], "elements": "Si Si Si O Si O Si O O O O Si Si Si Si O O Si O Si Si O O Si O Si O O Si O O Si O Si O Si Si O Si Si Si O O O O O O O O Si O O O O Si O O O O O O O O O O O O O O O O O O Hf Hf O O O O O O O O O Hf O O O O O O O O Hf O O O Hf O Hf O O Hf O Hf Hf Hf O O O Hf O O Hf Hf O O Hf O O Hf Hf O O O Hf Hf O O Hf Hf O Hf O O O O Hf Hf O O Hf O O O O O O Dy V O O O O O Dy O O V V O Dy O V O O Dy O", "tags": "101111000111011101011101101001101000010001110000010101001001000001010111211112112111222122212111221211221122222222112222112121111211212112121221111111111111111111111111", "positions_angstrom": [[2.884, 6.589, 11.676], [4.583, 10.281, 6.383], [5.667, 5.931, 11.322], [0.979, 0.615, 11.504], [10.096, 10.383, 10.996], [8.256, 3.982, 10.335], [7.96, 3.932, 8.769], [3.571, 0.845, 5.625], [2.392, 4.998, 7.887], [9.713, 5.51, 16.064], [5.823, 6.784, 9.953], [8.536, 6.484, 12.254], [2.43, 1.911, 6.142], [2.558, 1.113, 11.634], [4.429, 3.184, 10.594], [2.99, 0.737, 10.112], [4.439, 0.126, 7.986], [1.753, 3.85, 11.596], [9.932, 1.533, 7.642], [9.273, 3.784, 11.549], [7.695, 2.785, 13.761], [4.403, 6.435, 12.209], [4.771, 2.489, 9.164], [2.552, 9.152, 13.402], [5.425, 4.369, 10.944], [3.667, 1.329, 8.788], [3.037, 6.543, 10.062], [2.744, 3.464, 5.714], [8.448, 7.494, 6.94], [8.829, 7.35, 13.524], [2.047, 2.529, 12.571], [3.612, 7.319, 6.67], [1.965, 5.335, 12.223], [7.721, 10.218, 6.202], [0.664, 5.128, 6.022], [2.115, 6.365, 8.719], [6.062, 6.389, 8.409], [8.676, 2.596, 12.475], [2.249, 4.91, 6.263], [8.604, 1.15, 8.495], [9.87, 1.815, 6.038], [2.875, 3.694, 10.443], [10.58, 9.048, 10.163], [8.973, 7.059, 10.786], [9.361, 3.34, 5.7], [0.924, 1.578, 5.573], [7.606, 2.42, 8.31], [9.434, 7.773, 8.218], [8.337, 8.736, 5.9], [10.027, 7.606, 9.69], [4.711, 6.505, 7.549], [4.317, 2.042, 11.763], [7.852, 10.403, 7.814], [9.285, 10.02, 12.308], [9.651, 4.77, 6.444], [9.295, 4.494, 8.017], [0.665, 6.469, 9.44], [6.132, 10.405, 5.856], [3.072, 6.178, 5.614], [9.318, 5.08, 12.479], [4.128, 8.732, 6.084], [7.008, 7.414, 7.634], [8.808, 6.131, 6.11], [6.715, 4.896, 8.398], [2.352, 7.602, 7.68], [1.234, 9.724, 14.091], [8.712, 0.802, 5.458], [2.316, 7.999, 12.283], [2.51, 1.845, 7.769], [9.162, 0.813, 9.984], [6.958, 6.134, 12.214], [0.281, 3.569, 11.017], [9.843, 1.164, 24.261], [4.122, 2.998, 20.108], [9.884, 9.691, 20.192], [5.564, 2.933, 18.705], [3.244, 4.717, 20.235], [9.812, 2.915, 22.307], [7.192, 4.483, 17.173], [10.888, 6.812, 18.39], [2.158, 8.15, 24.335], [3.209, 8.289, 20.225], [8.564, 7.927, 20.155], [5.773, 8.241, 20.624], [5.967, 4.652, 22.791], [9.846, 8.156, 24.271], [9.81, 9.903, 22.315], [6.107, 6.334, 18.877], [7.087, 2.906, 22.495], [4.597, 1.157, 24.273], [9.815, 6.414, 22.305], [3.126, 1.032, 19.882], [1.842, 6.409, 22.506], [7.117, 4.438, 19.274], [8.618, 3.179, 15.014], [11.044, 4.672, 20.688], [4.598, 8.147, 24.261], [8.556, 6.405, 23.887], [10.691, 1.189, 20.542], [11.222, 4.66, 22.792], [8.167, -0.307, 19.186], [5.631, 9.93, 18.615], [8.551, 2.91, 23.887], [4.563, 6.386, 22.313], [9.8, 6.237, 20.215], [4.392, -0.537, 20.258], [11.223, 8.155, 22.804], [4.557, 9.909, 22.316], [4.558, 2.897, 22.307], [4.596, 4.643, 24.267], [11.223, 1.158, 22.799], [2.156, 1.158, 24.329], [2.153, 4.658, 24.325], [8.554, 9.907, 23.895], [6.748, 1.194, 18.852], [7.825, 9.663, 15.775], [1.835, 2.908, 22.509], [3.307, 9.904, 23.904], [7.407, 8.153, 24.319], [1.836, 9.905, 22.521], [9.79, 3.154, 20.186], [4.381, 6.343, 20.143], [7.402, 4.656, 24.316], [3.585, 4.752, 16.236], [9.843, 4.664, 24.258], [1.453, 1.268, 18.482], [9.127, 3.756, 16.859], [10.364, 2.546, 18.255], [5.695, 1.096, 20.666], [3.306, 6.4, 23.898], [2.049, 8.025, 18.629], [2.808, 2.914, 18.17], [5.966, 1.157, 22.797], [11.052, 8.037, 20.665], [7.404, 1.163, 24.32], [7.944, 2.541, 19.701], [9.211, 4.817, 18.659], [5.974, 8.151, 22.794], [7.036, 8.348, 18.951], [7.082, 9.907, 22.51], [1.702, 0.989, 16.629], [3.307, 2.904, 23.896], [7.088, 6.402, 22.496], [5.654, 4.601, 20.694], [3.339, 2.356, 15.133], [7.742, 1.678, 17.09], [3.112, 9.165, 17.31], [5.502, 7.99, 16.488], [4.945, 1.668, 13.876], [8.098, 0.76, 15.653], [7.197, 1.198, 14.152], [1.083, 3.51, 15.905], [4.964, 0.115, 15.67], [10.497, 8.103, 16.076], [9.728, 0.774, 15.201], [9.597, 9.12, 14.204], [11.315, 9.79, 18.756], [3.579, 8.574, 14.53], [2.685, 3.352, 16.438], [9.776, 6.936, 16.971], [8.221, 7.46, 17.498], [1.241, 1.458, 14.637], [3.22, 10.58, 12.807], [4.313, 9.134, 16.05], [3.518, 6.63, 18.301], [6.232, 3.407, 13.652], [5.359, 5.841, 16.843], [8.388, 4.833, 20.825]]}, "notes_on_the_results": {"known_limit": "Where our DFT code holds a lanthanide's 4f shell in the core, it uses pslibrary's PAW files with an added f projector. That projector was set by agreement with VASP, so a repeat in VASP isn't wholly independent. "}, "run_times": ["melt and quench of 2 cells with the learned potential PET-MAD, 64 runs (168 atoms): 2,543 to 5,725 s each on 4 vCPUs (AMD EPYC, Intel Xeon).", "r²SCAN relaxation in our DFT code, 128 runs (168 atoms): 115 to 1,198 s each on 16 vCPUs (AMD EPYC, Intel Xeon).", "HSE06 single point in our DFT code, 4 runs (168 atoms): 693 to 1,513 s each on 16 vCPUs (AMD EPYC, Intel Xeon)."]}